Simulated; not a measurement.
{"material": "amorphous Fe₇₇P₁₆C₇", "nominal_atomic_percent": {"C": 7.0, "Fe": 77.0, "P": 16.0}, "how_its_cells_were_made": "The learned potential PET-OMat-S 1.0 cooled 4 melts of about 100 atoms (starting temperature 2300 to 2600 K) at 64 to 72 K/ps, with its pressure corrected to DFT's, to 45% of their starting temperature, and then to 300 K in a few ps. VASP, in r²SCAN at one k-point, with collinear spin from a ferromagnetic start, then relaxed each glass's atoms and volume at 0 K. So fast a quench leaves more disorder than a real glass has, and the composition may really crystallise or unmix.", "cell": "Number 1 of 4. One cell's values scatter about the glass's.", "atoms_in_the_cell": {"C": 7, "Fe": 77, "P": 16}, "structure": {"method": "A learned potential's quench, relaxed in r²SCAN by VASP.", "cubic_cell_side_angstrom": 10.449, "positions_angstrom": {"C": [[9.41, 5.47, 0.88], [9.51, 8.15, 7.3], [0.72, 0.48, 5.79], [7.71, 6.9, 3.01], [2.22, 8.5, 4.41], [2.11, 7.39, 7.96], [6.08, 9.89, 0.97]], "Fe": [[10.31, 0.09, 3.89], [7.37, 1.04, 0.73], [5.97, 5.25, 7.02], [2.28, 9.79, 3.07], [6.08, 7.62, 6.37], [4.18, 8.5, 4.84], [2.6, 2.85, 0.37], [5.69, 7.02, 3.68], [6.82, 9.72, 5.14], [9.02, 2.35, 7.72], [2.19, 3.38, 2.64], [4.91, 1.03, 1.26], [1.84, 1.43, 4.37], [9.04, 4.64, 6.92], [9.01, 7.47, 1.45], [7.34, 8.81, 10.08], [8.04, 3.6, 4.08], [9.3, 5.63, 2.89], [4.01, 3.92, 6.21], [0.08, 2.38, 5.78], [6.39, 2.49, 2.73], [4.65, 8.92, 10.3], [5.85, 4.47, 4.52], [2.64, 0.2, 0.42], [1.21, 4.83, 6.38], [8.76, 0.39, 9.15], [0.47, 7.89, 3.61], [0.44, 4.17, 1.22], [7.67, 9.18, 7.7], [2.52, 10.01, 5.74], [8.28, 1.28, 4.83], [1.68, 4.68, 9.46], [0.32, 2.33, 9.92], [8.58, 8.54, 3.68], [5.31, 2.45, 7.75], [4.65, 4.01, 1.79], [5.96, 1.93, 5.23], [0.66, 8.97, 1.42], [0.66, 6.66, 0.47], [10.31, 2.97, 3.36], [9.69, 8.47, 9.41], [6.81, 10.42, 2.9], [5.13, 10.26, 6.64], [7.91, 6.25, 10.24], [6.69, 8.09, 1.78], [4.33, 4.36, 9.12], [0.38, 6.54, 8.15], [2.67, 2.81, 8.13], [0.69, 1.31, 1.76], [3.7, 5.27, 3.67], [6.02, 0.42, 9.24], [4.59, 9.15, 2.27], [3.11, 5.7, 7.56], [4.13, 2.75, 3.91], [6.76, 5.26, 2.36], [0.83, 0.92, 7.83], [7.24, 1.0, 7.14], [3.68, 8.29, 7.45], [8.11, 6.68, 7.88], [2.1, 7.15, 5.72], [4.55, 6.62, 1.28], [10.1, 6.8, 5.69], [5.95, 2.84, 10.42], [3.03, 6.76, 9.7], [5.52, 6.67, 9.02], [7.74, 6.02, 4.93], [7.18, 4.27, 8.75], [4.53, 0.35, 4.06], [1.78, 8.82, 9.34], [9.45, 10.22, 6.4], [9.56, 4.62, 9.48], [8.54, 3.59, 1.39], [3.22, 0.15, 8.16], [8.98, 9.87, 1.44], [1.19, 5.49, 3.5], [0.94, 8.81, 7.1], [2.84, 7.35, 2.91]], "P": [[8.23, 8.06, 5.85], [5.65, 8.81, 8.33], [7.21, 3.34, 6.46], [0.34, 0.04, 10.17], [4.38, 6.27, 5.67], [4.11, 1.7, 9.61], [0.47, 3.44, 7.92], [3.05, 1.35, 2.37], [2.59, 5.22, 1.33], [2.13, 3.65, 4.82], [9.9, 4.67, 4.86], [8.67, 1.52, 2.57], [8.21, 2.54, 9.8], [2.76, 8.36, 0.95], [3.74, 1.58, 6.07], [5.98, 5.12, 0.18]]}}, "density": {"method": "The volume that VASP's r²SCAN gave after the learned potential's quench.", "known_error": "Against 31 measured amorphous metals it was 3% high on average, and its root-mean-square error in a change was 9%.", "g_per_cm3": 7.1}}